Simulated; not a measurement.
{"formula": "AcI2Br", "space_group": "Cmcm", "property": "band gap", "method": {"name": "HSE06, without phonons or spin–orbit coupling, but for the values that name the coupling", "program": "dft", "known_error": "In our tests on 150 semiconductors to which it gave 1 to 4 eV, HSE06 missed the measured gap by 0.3 eV on average, and was up to about 1 eV too narrow in ionic ones."}, "notes": ["The change that spin–orbit coupling makes to the gap is from HSE06 made self-consistent with it.", "In our tests on 16 gaps under 4 eV, HSE06 with the coupling was 0.2 eV narrower than measured on average, and it can be 1 eV narrower in an ionic crystal.", "Coordinates of k are in the reciprocal axes of the conventional cell."], "structure": {"cell": {"a": 4.514, "b": 13.754, "c": 10.162}, "sites": [["Ac", "4c", 0, 0.2393, 0.25], ["I", "8f", 0, 0.1373, 0.5629], ["Br", "4c", 0, 0.5892, 0.25]], "relaxed_in": "r²SCAN+rVV10", "starting_structure": "a calculated one from the Alexandria database"}, "values": {"band_gap_eV": 3.67, "gap_type": "indirect", "valence_top_at": "Γ", "conduction_bottom_at": "zone-boundary point k = (0, 1, 0)", "least_direct_gap_eV": 3.8, "least_direct_gap_at": "zone-boundary point k = (0, 1, 0)", "band_gap_with_spin_orbit_eV": 3.39, "least_direct_gap_with_spin_orbit_eV": 3.59}, "ground_state": {"method": "r²SCAN+rVV10", "program": "dft", "energy_above_hull_meV_per_atom": 24, "band_gap_eV": 3.15, "band_gap_with_spin_orbit_eV": 2.91, "magnetic_order": "none"}, "run_times": {"this_property": ["HSE06 single point with band energies (8 atoms, 24 k-points, bands at 2 k-points): 18 s on 16 vCPUs (AMD EPYC).", "HSE06 single point (8 atoms, 12 k-points): 10 s on 16 vCPUs (AMD EPYC).", "HSE06+SOC single point (8 atoms, 12 k-points): 2.3 min on 32 vCPUs (AMD EPYC).", "Together these used 82 vCPU-minutes."]}}